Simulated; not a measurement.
{"formula": "Sn2I3Br", "space_group": "P-3m1", "property": "relaxed structure and formation energy", "method": {"name": "r²SCAN+rVV10", "program": "our DFT code", "known_error": "On layered crystals in our tests, it missed measured formation enthalpies by 0.08 eV per atom and volumes by 1.9% on average. Its competing phases and elements may have used any of our builds. Put on one zero, their energies agreed within 0.13 meV per atom in nine of ten, but about one magnetic run in fifty ended in another state."}, "notes": ["A learned potential took the relaxation's first steps, and DFT finished it. No distortion of lower symmetry was looked for, except any that an order of spins or orbitals brings, so the crystal may be unstable against one.", "The values with spin–orbit coupling rest on a further run, with no atom moved. All the others leave it out. In our tests on six compounds, our DFT code and VASP differed by 0.01 eV per atom on average in the coupling's effect on the formation energy.", "The hull is built from a list of measured and predicted phases of these elements, in the same method. Most of those were relaxed by a learned potential and then loosely by DFT, which in a few left the potential's cell as it was.", "A label such as Sn1 counts that element's sites, in the structure's order.", "Our list of phases has no other structure of this formula, so none was compared.", "The gap of a halide in r²SCAN+rVV10 is typically 25 to 35% too narrow, by our tests.", "With spin–orbit coupling a gap in r²SCAN+rVV10 is usually too narrow, so it needn't be nearer the real one than the gap without."], "values": {"formation_energy_eV_per_atom": -0.581, "energy_above_hull_meV_per_atom": 25, "cohesive_energy_eV_per_atom": 2.71, "band_gap_eV": 1.92, "gap_is_direct": true, "least_direct_gap_eV": 1.92, "density_g_per_cm3": 4.92, "volume_Å3_per_atom": 39.25, "magnetic_order": "none", "formation_energy_with_spin_orbit_eV_per_atom": -0.564, "band_gap_with_spin_orbit_eV": 1.77, "least_direct_gap_with_spin_orbit_eV": 1.77, "dimensions_of_bonding": 2, "is_polar": false, "nearest_neighbours_Å": {"Sn–Br": 3.01, "Sn–I": 3.18}, "neighbours": {"Sn1": "6 I at 3.18 Å [SnI₆ octahedron]", "Sn2": "2 Br at 3.01 Å and 4 I at 3.18 Å [SnBr₂I₄ octahedron]", "I": "3 Sn at 3.18 Å", "Br": "3 Sn at 3.01 Å"}, "lowest_mixture_of_other_formulas": [{"formula": "SnIBr", "space_group": "Pnma", "share_of_atoms": 0.5, "formation_energy_eV_per_atom": -0.689, "structure_is_from": "the Materials Project"}, {"formula": "SnI2", "space_group": "P3m1", "share_of_atoms": 0.5, "formation_energy_eV_per_atom": -0.523, "structure_is_by_analogy": true}], "energy_above_that_mixture_meV_per_atom": 25}, "structure": {"cell": {"a": 8.846, "c": 6.951}, "sites": [["Sn", "1a", 0, 0, 0], ["Sn", "3e", 0.5, 0, 0], ["I", "6i", 0.1669, 0.8331, 0.2725], ["Br", "2d", "1/3", "2/3", 0.7702]], "relaxed_in": "r²SCAN+rVV10", "before_relaxation": {"source": "a calculated one from the Alexandria database", "space_group": "P-3m1", "cell": {"a": 9.033, "c": 7.497}, "sites": [["Sn", "1a", 0, 0, 0], ["Sn", "3e", 0.5, 0, 0], ["I", "6i", 0.1658, 0.8342, 0.2518], ["Br", "2d", "1/3", "2/3", 0.7915]]}}, "notes_on_the_results": {"notes": ["Through its 6 I, Sn1 shares edges with 6 Sn. Through its 4 I and 2 Br, Sn2 shares edges with 6 Sn.", "The strongest bonds, judged by their lengths, form layers, and the shortest contact between those is I–I at 4.07 Å.", "The formation energy is relative to grey Sn, solid I₂ and solid Br₂.", "No moments survive from a start with parallel spins.", "The band gap is direct, at A."]}, "run_times": {"relaxation_and_ground_state": ["The learned potential PET-MAD, first guess at the structure, which DFT may not use (12 atoms): 10 s on 4 vCPUs (AMD EPYC).", "Our DFT code, r²SCAN+rVV10 single point, 2 runs (12 atoms): 13 s (18 k-points) and 34 s (36 k-points, spin-polarised) on 4 vCPUs (Intel Xeon).", "Our DFT code, r²SCAN+rVV10 relaxation, 2 runs (12 atoms): 6 s (150 k-points, 2 steps) and 12 s (36 k-points, 7 steps) on 16 vCPUs.", "Our DFT code, r²SCAN+rVV10 single point with band energies (12 atoms, 36 k-points, bands at 50 k-points): 12 s on 16 vCPUs (Intel Xeon).", "Our DFT code, r²SCAN+rVV10 single point with band energies (12 atoms, 36 k-points, bands at 8 k-points): 19 s on 4 vCPUs (Intel Xeon).", "Our DFT code, r²SCAN+rVV10+SOC single point with band energies, 2 runs (12 atoms, 18 k-points): 25 s (bands at 10 k-points) and 25 s (with a search for the band edges over many further k-points) on 16 vCPUs (Intel Xeon).", "Together these used 26 vCPU-minutes."]}}